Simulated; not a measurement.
{"formula": "In5Ga5Sn", "space_group": "P-6m2", "property": "orbital make-up of the electronic states", "method": {"name": "r²SCAN, with Löwdin's projections of the states", "program": "our DFT code", "known_error": "In our tests on 61 crystals, our DFT code and VASP agreed within 0.05 eV on a centre and 1 point on a share nine times in ten, but another choice of orbitals often changes a share by 10 to 60% of itself, and typically moves a centre by 0.1 eV, or by 0.3 for an early metal's d and 0.7 for a metal's p."}, "notes": ["Our DFT code projects the states on free atoms' orbitals, made orthogonal by Löwdin's method, and our own script averages over energy, so counts and shares are approximate.", "A shell's centre is the mean energy of the middle 80% of its filled states, over all its element's atoms, and its marks are the means around their 10% and 90% points. Its count includes its share of the bonds, so a formally empty shell has one too.", "Energies are from the Fermi level, and states are counted down to −17 eV. A shell may have gaps between its marks, so its centre is a mean and needn't be a level. Weight in a distant band can pull a mark far out, and the centre too.", "Densities of states are of both spins, and are converged to about 5%, except beside narrow peaks and in dips. Those at the Fermi level are averaged over about 0.1 eV, so beside a steep edge they take in its tail.", "The rest of the states lies in shells that aren't named, such as most elements' outer s, or in no orbital, as between the atoms.", "These states are calculated without spin–orbit coupling, which would split In 5p and Sn 5p.", "The remaining notes are on the crystal's structure and ground state.", "r²SCAN puts grey tin, the reference for Sn, about 0.1 eV per atom too far below white tin, the metal (against the real difference in Mehl et al., arXiv:2010.07168). So a metal's formation energy can be about 0.1 eV too high for each Sn atom, as our fit to measured intermetallics also finds, with a wide scatter. That changes its energy above the hull only where elemental Sn is a competing phase."], "structure": {"cell": {"a": 5.495, "c": 9.784}, "sites": [["In", "1a", 0, 0, 0], ["In", "2h", "1/3", "2/3", 0.3228], ["In", "2i", "2/3", "1/3", 0.1712], ["Ga", "2g", 0, 0, 0.2833], ["Ga", "3k", 0.8266, 0.1734, 0.5], ["Sn", "1c", "1/3", "2/3", 0]], "relaxed_in": "r²SCAN", "starting_structure": "a calculated one from the Alexandria database"}, "values": {"filled_shells": {"In 5s": {"electrons_per_atom": 1.4, "centre_eV": -4.29, "lower_mark_eV": -8.1, "upper_mark_eV": -1.0}, "In 5p": {"electrons_per_atom": 1.5, "centre_eV": -3.84, "lower_mark_eV": -8.8, "upper_mark_eV": -0.7}, "Ga 4s": {"electrons_per_atom": 1.2, "centre_eV": -5.6, "lower_mark_eV": -10.2, "upper_mark_eV": -1.3}, "Ga 4p": {"electrons_per_atom": 1.9, "centre_eV": -4.19, "lower_mark_eV": -8.9, "upper_mark_eV": -0.7}, "Sn 5s": {"electrons_per_atom": 1.5, "centre_eV": -6.62, "lower_mark_eV": -9.2, "upper_mark_eV": -2.4}, "Sn 5p": {"electrons_per_atom": 2.4, "centre_eV": -2.66, "lower_mark_eV": -6.7, "upper_mark_eV": -0.5}}, "states_at_the_fermi_level_per_eV_per_atom": 0.43, "mean_states_per_eV_per_atom_in_ranges_from_the_fermi_level": {"−1.5 to 0 eV": 0.42, "−0.3 to 0 eV": 0.37, "0 to 0.3 eV": 0.42, "0 to 1.5 eV": 0.45}, "shares_at_the_fermi_level_percent": {"In 5p": 31, "Ga 4p": 30, "In 5s": 14, "Ga 4s": 11, "Sn 5p": 9, "Sn 5s": 2, "the rest": 2}, "states_at_the_fermi_level_per_eV_per_atom_of_its_element": {"In 5s": 0.13, "In 5p": 0.3, "Ga 4s": 0.11, "Ga 4p": 0.29, "Sn 5s": 0.1, "Sn 5p": 0.42}}, "ground_state": {"method": "r²SCAN", "program": "our DFT code", "energy_above_hull_meV_per_atom": 103, "magnetic_order": "none"}, "notes_on_the_results": {"notes": ["Within 1.5 eV of the Fermi level the density of states, per eV and atom and averaged over about 0.1 eV, is highest (0.50) at the upper end of that range. Within 1.5 eV of the Fermi level it is lowest (0.36) at −0.15 eV."]}, "run_times": {"this_property": ["Our DFT code, r²SCAN single point with density of states (11 atoms, 256 k-points, 1,372-point k-mesh for the density of states): 36 s on 16 vCPUs (AMD EPYC)."]}}